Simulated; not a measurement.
{"formula": "Y5Cu2Al", "space_group": "I4/mcm", "property": "magnetic moments under pressure", "method": {"name": "r²SCAN, from cells of slightly less and more volume with the shape and atoms relaxed, at 0 K", "program": "dft", "known_error": "In our tests of r²SCAN on three strongly magnetic metals, the net moment's fall with pressure was within 12% of the measured one in two of them, but three times too small in YFe₂, and in 29 crystals whose d ln m/d ln V was 1 or more, another meta-GGA found no magnetic order in half, and typically differed by a factor of two in the rest."}, "caution": "Some of these results are doubtful; see the notes after them.", "values": {"log_moment_slope_with_log_volume": null, "hydrostatic_bulk_modulus_GPa": 57.0}, "structure": {"cell": {"a": 7.796, "c": 13.132}, "sites": [["Y", "4c", 0, 0, 0], ["Y", "16l", 0.1607, 0.6607, 0.1431], ["Cu", "8h", 0.3756, 0.8756, 0], ["Al", "4a", 0, 0, 0.25]], "relaxed_in": "r²SCAN", "starting_structure": "a calculated one from the Alexandria database"}, "ground_state": {"method": "r²SCAN", "program": "dft", "energy_above_hull_meV_per_atom": 25, "magnetic_order": "ferromagnetic", "kind_of_order_is_decided_in_this_method": false}, "notes_on_the_results": {"notes": ["With 2% less and more volume (steps of 0.02 in ln V), and the shape and atoms relaxed, in the same magnetic order, the pressure changes by +1.19 and −1.10 GPa, which is a bulk modulus of 57.0 GPa. Each 1% of volume changes a by 0.29% and c by 0.42%.", "The integral of the spin density's size, which is 0.13 μB per atom, changes by −2.86% when squeezed and by +7.36% when stretched. Those make no single slope, as where the spin state changes. The squeezed side alone gives a d ln m/d ln V of 1.43 and the stretched side 3.68, and neither counts as a result.", "The remaining notes are on the crystal's structure and ground state.", "The magnetic order is undecided, since a rougher run with opposed spins, which are slight within the atomic spheres, ended near or below parallel spins and wasn't followed up. DFT often gives a metal weak moments that the real one lacks, so this one's may not be real."]}, "run_times": {"this_property": ["r²SCAN relaxation in a fixed cell, 7 runs (16 atoms, 245 k-points, spin-polarised): from 47 s (2 steps) to 93 s (4 steps) on 16 vCPUs, summing to 7.7 min."]}}